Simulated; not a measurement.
{"material": "amorphous Ge₃₆Sb₁₂Se₂₇Te₂₅", "family": "chalcogenide glasses", "design": {"Ge": 36, "As": 0, "Sb": 12, "Si": 0, "Ga": 0, "chalcogens": {"Se": 52, "Te": 48}}, "nominal_atomic_percent": {"Ge": 36, "Sb": 12, "Se": 27.04, "Te": 24.96}, "method": "A learned potential (a NEP fitted to r²SCAN-D3) cooled 16 melts of about 400 atoms from 1400 K at 0.5 K/ps in LAMMPS. The melts were cooled under 0.1 GPa, which was then released. The densities and neighbours are the potential's, at 300 K, over the 16 that stayed amorphous. The mean coordination counts an atom's neighbours, which lie within 1.18 times the sum of the covalent radii. The neighbours are counted in the same way. The rest are means over small cells, which the potential quenched faster. r²SCAN-D3 in the DFT code relaxed the atoms without spin, in a cell whose volume the potential had set, and HSE06 was run on the result. A gap lies between a cell's highest filled and lowest empty levels at Γ. The gap without tail states leaves about four orbitals per hundred atoms out of each band. The formation energy is from the elements' crystals, with no correction. The quench is many orders of magnitude faster than any real melt's, and the glass has no hydrogen or pores, so a deposited film may be denser or lighter. This composition may crystallise or unmix when it is really melted. In tests r²SCAN-D3 lowered the potential's resting cells by 20 to 75 meV/atom, so the potential's structures are approximate.", "check_against_measurements": {"summary": "This method's density was compared with 44 bulk chalcogenide glasses. It was 5% low on average and 12% low at worst, and a change between any two was off by 4.4% (root mean square). Between like glasses of one series it did no better than keeping the volume of an atom constant. The error follows the composition, for a reason that is unchecked. Ge–As–Se glasses with at most 25% Ge and at least 60% Se were 6 to 10% too light and GeS₂ 12%, while selenides with 33 to 40% Ge were within 2%, glasses with Ga within about 3%, and tellurides 0 to 5% too light. The number density is the same quantity over the known mean mass, so it has the same errors. No deposited film was compared, and nor was any gap, formation energy or coordination number.", "properties": {"density": {"bar": "met", "least_change_taken_as_resolved": "13%"}, "number density": {"bar": "met", "least_change_taken_as_resolved": "13%"}}}, "density_g_per_cm3": {"mean": 5.162, "standard_error": 0.008}, "atoms_per_nm3": {"mean": 33.082, "standard_error": 0.052}, "mean_coordination": {"mean": 2.992, "standard_error": 0.007}, "formation_energy_ev_per_atom": {"mean": -0.047, "standard_error": 0.002}, "r2scan_gap_ev": {"mean": 0.501, "standard_error": 0.059}, "r2scan_gap_without_tail_states_ev": {"mean": 1.157, "standard_error": 0.039}, "hse06_gap_ev": {"mean": 0.725, "standard_error": 0.066}, "hse06_gap_without_tail_states_ev": {"mean": 1.465, "standard_error": 0.045}, "each_glass_density_g_per_cm3": [5.143, 5.191, 5.178, 5.169, 5.161, 5.147, 5.101, 5.221, 5.185, 5.173, 5.208, 5.134, 5.129, 5.142, 5.183, 5.126], "neighbours": {"Ge": {"Ge": {"number": 0.78, "distance_angstrom": 2.563}, "Sb": {"number": 0.178, "distance_angstrom": 2.759}, "Se": {"number": 1.434, "distance_angstrom": 2.486}, "Te": {"number": 1.255, "distance_angstrom": 2.741}}, "Sb": {"Ge": {"number": 0.533, "distance_angstrom": 2.759}, "Sb": {"number": 0.367, "distance_angstrom": 2.96}, "Se": {"number": 0.98, "distance_angstrom": 2.727}, "Te": {"number": 1.52, "distance_angstrom": 2.95}}, "Se": {"Ge": {"number": 1.91, "distance_angstrom": 2.486}, "Sb": {"number": 0.435, "distance_angstrom": 2.727}, "Te": {"number": 0.001, "distance_angstrom": 2.686}}, "Te": {"Ge": {"number": 1.809, "distance_angstrom": 2.741}, "Sb": {"number": 0.73, "distance_angstrom": 2.95}, "Se": {"number": 0.001, "distance_angstrom": 2.686}, "Te": {"number": 0.011, "distance_angstrom": 3.016}}}, "small_cells": {"asked": 6, "relaxed": 6, "with_hse06": 6, "whose_relaxation_ended_early": 0, "with_crystalline_order": 0}, "run_times": ["a learned potential's quench at 0.5 K/ps in LAMMPS, 4 melts to a run, 4 runs (400 atoms): 4,493 to 4,625 s each on 4 vCPUs (Intel Xeon).", "a learned potential's quench of 6 small cells in LAMMPS (81 atoms): 282 s on 4 vCPUs (AMD EPYC).", "r²SCAN-D3 relaxation, 6 runs (81 to 83 atoms): 188 to 502 s each on 16 vCPUs (AMD EPYC, Intel Xeon).", "r²SCAN-D3 single point, 6 runs (81 to 83 atoms): 11 to 32 s each on 16 vCPUs (AMD EPYC, Intel Xeon).", "HSE06 single point, 6 runs (81 to 83 atoms): 36 to 106 s each on 16 vCPUs (AMD EPYC, Intel Xeon)."]}